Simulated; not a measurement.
{"formula": "Cs3BaCa2Cl9", "space_group": "P-3m1", "property": "effective masses", "method": {"name": "r²SCAN+rVV10 without spin–orbit coupling or phonons, as the bare bands' conductivity masses, averaged over each edge's carriers at 300 K", "program": "The DFT code and BoltzTraP2 26.3.1", "known_error": "We have no test on bands as narrow as its holes', whose masses depend strongly on the functional, and whose real carriers often hop as small polarons, while in our tests the electrons' masses of 12 semiconductors were 8% off HSE06's."}, "notes": ["A carrier's mass is the harmonic mean over directions.", "The distance to the next band is the least at one k-point, among the states within 0.1 eV of the edge.", "Spin–orbit coupling splits a degenerate valence top, and can make the holes' density-of-states mass lighter.", "The remaining notes are on the crystal's structure and ground state.", "The gap of a halide in r²SCAN+rVV10 is typically 25 to 35% too narrow, by our tests."], "values": {"electron_mass_mₑ": 0.45, "electron_masses_by_direction_mₑ": {"in the ab plane": 0.46, "along c": 0.43}, "electron_density_of_states_mass_mₑ": 0.44, "effective_density_of_conduction_states_at_300_K_per_cm3": 7.3e+18, "conduction_bottom_at": "Γ", "distance_to_the_next_conduction_band_eV": 0.26, "hole_mass_mₑ": 3.1, "hole_masses_by_direction_mₑ": {"in the ab plane": 2.9, "along c": 3.6}, "hole_density_of_states_mass_mₑ": 8.8, "effective_density_of_valence_states_at_300_K_per_cm3": 6.6e+20, "valence_top_at": "A", "distance_to_the_next_valence_band_eV": 0.0}, "structure": {"cell": {"a": 7.774, "c": 9.799}, "sites": [["Cs", "1a", 0, 0, 0], ["Cs", "2d", "1/3", "2/3", 0.3105], ["Ba", "1b", 0, 0, 0.5], ["Ca", "2d", "1/3", "2/3", 0.846], ["Cl", "3e", 0.5, 0, 0], ["Cl", "6i", 0.1726, 0.8274, 0.6867]], "relaxed_in": "r²SCAN+rVV10", "starting_structure": "a calculated one from the Alexandria database"}, "ground_state": {"method": "r²SCAN+rVV10", "program": "dft", "energy_above_hull_meV_per_atom": 45, "magnetic_order": "none"}, "notes_on_the_results": {"notes": ["Two bands meet at the valence top, to within 5 meV."]}, "run_times": {"this_property": ["r²SCAN+rVV10 single point with band energies, 5 runs (15 atoms, 18 k-points): from 7 s (bands at 20 k-points) to 43 s (bands at 320 k-points) on 16 vCPUs, summing to 2.1 min.", "BoltzTraP2, band interpolation and Boltzmann transport (15 atoms, 14 bands, 174 irreducible k-points): 6 s on 4 vCPUs (AMD EPYC).", "Together these used 34 vCPU-minutes."]}}